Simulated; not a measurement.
{"formula": "C11H15N3O5", "space_group": "P-1", "property": "band gap", "method": {"name": "HSE06, without phonons or spin–orbit coupling, but for the values that name the coupling", "program": "dft", "known_error": "In our tests on crystals of molecules or rare-gas atoms, HSE06's gap was 2 to 4.6 eV narrower than our G₀W₀'s and 3.8 narrower than one measured band gap, though 0.3 above one edge of absorption."}, "notes": ["Coordinates of k are in the reciprocal axes of the conventional cell."], "structure": {"cell": {"a": 5.014, "b": 7.92, "c": 15.79, "alpha": 78.69, "beta": 82.66, "gamma": 73.64}, "sites": [["C", "2i", 0.0163, 0.4378, 0.2168], ["C", "2i", 0.0576, 0.5801, 0.1398], ["C", "2i", 0.047, 0.1934, 0.6631], ["C", "2i", 0.1067, 0.271, 0.579], ["C", "2i", 0.1554, 0.3796, 0.9252], ["C", "2i", 0.1915, 0.9793, 0.7966], ["C", "2i", 0.256, 0.0597, 0.7052], ["C", "2i", 0.2717, 0.5138, 0.7363], ["C", "2i", 0.304, 0.6311, 0.6502], ["C", "2i", 0.4429, 0.9068, 0.4233], ["C", "2i", 0.484, 0.9929, 0.3393], ["H", "2i", 0.0582, 0.7044, 0.1599], ["H", "2i", 0.0517, 0.6257, 0.4559], ["H", "2i", 0.0477, 0.3111, 0.1945], ["H", "2i", 0.1573, 0.7626, 0.3043], ["H", "2i", 0.1726, 0.4184, 0.2625], ["H", "2i", 0.2124, 0.9249, 0.9597], ["H", "2i", 0.2606, 0.5363, 0.1041], ["H", "2i", 0.2439, 0.9429, 0.4604], ["H", "2i", 0.328, 0.3761, 0.7242], ["H", "2i", 0.3138, 0.0995, 0.3119], ["H", "2i", 0.3545, 0.198, 0.0118], ["H", "2i", 0.3205, 0.7216, 0.9368], ["H", "2i", 0.4309, 0.5195, 0.7762], ["H", "2i", 0.4194, 0.3312, 0.4452], ["H", "2i", 0.4001, 0.0627, 0.1746], ["O", "2i", 0.0487, 0.0205, 0.1737], ["O", "2i", 0.1191, 0.7552, 0.6185], ["O", "2i", 0.2018, 0.216, 0.9702], ["O", "2i", 0.2748, 0.4874, 0.9365], ["O", "2i", 0.4407, 0.4163, 0.3871], ["N", "2i", 0.3577, 0.2231, 0.5369], ["N", "2i", 0.3764, 0.838, 0.9326], ["N", "2i", 0.4125, 0.9099, 0.8445]], "relaxed_in": "r²SCAN+rVV10", "starting_structure": "a measured one from the Crystallography Open Database"}, "values": {"band_gap_eV": 4.35, "gap_type": "direct", "valence_top_at": "zone-boundary point k = (0.5, 0.5, 0.5)", "conduction_bottom_at": "zone-boundary point k = (0.5, 0.5, 0.5)", "least_direct_gap_eV": 4.35, "band_gap_with_spin_orbit_eV": 4.35}, "ground_state": {"method": "r²SCAN+rVV10", "program": "dft", "energy_above_hull_meV_per_atom": 186, "band_gap_eV": 3.32, "magnetic_order": "none"}, "notes_on_the_results": {"notes": ["Spin–orbit coupling doesn't change the gap in r²SCAN on this structure, and so is taken not to change HSE06's.", "The remaining notes are on the crystal's structure and ground state.", "Its volume ends 6% smaller than in the measured structure from which it began. The calculation leaves out thermal and zero-point expansion."]}, "run_times": {"this_property": ["HSE06 single point with band energies (68 atoms, 12 k-points, bands at 8 k-points): 68 s on 16 vCPUs (Intel Xeon).", "r²SCAN single point, 2 runs (68 atoms): 5 s (24 k-points) and 32 s (80 k-points) on 16 vCPUs.", "r²SCAN single point with band energies, 2 runs (68 atoms, 24 k-points): 11 s (bands at 54 k-points) and 13 s (bands at 77 k-points) on 16 vCPUs (AMD EPYC).", "r²SCAN+SOC single point with band energies (68 atoms, 24 k-points, with a search for the band edges over many further k-points): 52 s on 16 vCPUs (Intel Xeon).", "Together these used 48 vCPU-minutes.", "Of these, the runs added for a study of the band edges with spin–orbit coupling (methods run: r²SCAN, r²SCAN+SOC) used 30 vCPU-minutes.", "A calculation may also rest on runs that weren't added for it."]}}